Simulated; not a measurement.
{"formula": "SrMgOsO6", "space_group": "P312", "property": "band gap", "method": {"name": "HSE06, without phonons or spin–orbit coupling, but for the values that name the coupling", "program": "dft", "known_error": "In our tests on 13 compounds of Ru, Rh or Os without moments, to which it gave under 2.3 eV, HSE06's gap was always wider than the measured one, by 0.35 eV on average."}, "notes": ["HSE06's band edges were sought on its k-mesh, at points where the ground state's bands lie at or near their edges, and where its own levels pointed to a narrower gap. So a place that symmetry doesn't fix is usually taken from those bands, and is only rough.", "The change that spin–orbit coupling makes to the gap is from HSE06 made self-consistent with it.", "Coordinates of k are in the reciprocal axes of the conventional cell."], "structure": {"cell": {"a": 5.211, "c": 5.259}, "sites": [["Sr", "1a", 0, 0, 0], ["Mg", "1d", "1/3", "2/3", 0.5], ["Os", "1f", "2/3", "1/3", 0.5], ["O", "6l", 0.3931, 0.029, 0.7016]], "relaxed_in": "r²SCAN", "starting_structure": "a calculated one from the Alexandria database"}, "values": {"band_gap_eV": 2.37, "gap_type": "indirect", "valence_top_at": "near k = (0.3, 0, 0)", "conduction_bottom_at": "Γ", "least_direct_gap_eV": 2.54, "least_direct_gap_at": "Γ", "band_gap_with_spin_orbit_eV": 2.3, "least_direct_gap_with_spin_orbit_eV": 2.47}, "ground_state": {"method": "r²SCAN", "program": "dft", "energy_above_hull_meV_per_atom": 23, "band_gap_eV": 1.47, "band_gap_with_spin_orbit_eV": 1.4, "magnetic_order": "none"}, "run_times": {"this_property": ["HSE06 single point with band energies, 2 runs (9 atoms): 14 s (4×4×4 k-mesh, bands at 1 k-point) and 22 s (5×5×5 k-mesh, bands at 4 k-points) on 16 vCPUs (Intel Xeon).", "HSE06+SOC single point with band energies (9 atoms, 4×4×4 k-mesh, bands at 1 k-point): 2.2 min on 16 vCPUs (Intel Xeon).", "Together these used 44 vCPU-minutes."]}}